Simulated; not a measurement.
{"formula": "Zn2Ge2AsP3", "space_group": "C2", "property": "large polarons", "method": {"name": "r²SCAN, by Fröhlich's model and Feynman's solution of it, from the band masses, the Born charges and the vibrations at Γ", "program": "dft", "known_error": "In our tests on six simple semiconductors and halides, the electrons' coupling lay within 20% of the value that follows from measurements in five (listed by Devreese, arXiv:cond-mat/0004497) and was half of it in CuCl (whose measured phonon we took from memory), and holes, edges of d or f bands and compounds of Pb, Bi or Po weren't tested."}, "notes": ["Spin–orbit coupling is left out. Where an edge is made of the levels of As, other than s levels, it can change that carrier's mass severalfold, and the other values change with the mass.", "Masses are in electron masses, at the polar phonons' energy from each band edge, and α is the Fröhlich coupling. The model leaves out short-range forces, which can trap a carrier whatever its α.", "Here k is in the reciprocal vectors of the cell that is given.", "The remaining notes are on the crystal's structure and ground state.", "The gap in r²SCAN is typically 20 to 30% too narrow, by our tests."], "caution": "Some of these results are doubtful; see the notes after them.", "structure": {"cell": {"a": 12.141, "b": 5.493, "c": 5.511, "beta": 116.75}, "sites": [["Zn", "4c", 0.1291, 0, 0.87], ["Ge", "4c", 0.1264, 0.5134, 0.3812], ["As", "2a", 0, 0.2565, 0], ["P", "2b", 0, 0.7553, 0.5], ["P", "4c", 0.2501, 0.2593, 0.7442]], "relaxed_in": "r²SCAN", "starting_structure": "a calculated one from the Open Quantum Materials Database"}, "values": {"electron_frohlich_coupling": null, "electron_polaron_binding_meV": null, "electron_polaron_mass_m_e": null, "hole_frohlich_coupling": 0.121, "hole_polaron_binding_meV": 5.1, "hole_polaron_mass_m_e": 0.36, "mean_longitudinal_polar_phonon_meV": 42}, "ground_state": {"method": "r²SCAN", "program": "dft", "energy_above_hull_meV_per_atom": 4, "magnetic_order": "none"}, "notes_on_the_results": {"notes": ["ε∞ is 11.17 and ε₀ is 12.8, and 1/ε∞ − 1/ε₀, as a mean over directions, is 0.0114. The longitudinal polar modes that screen most lie between 29 and 48 meV.", "Electrons, at the zone-boundary point k = (0.5, 0.5, −0.5): the conductivity mass is 0.25, and α uses ⟨√m⟩² = 0.27. Summed over the polar modes, α is 0.11, and with a mean phonon of 42 meV the length √(ħ/2mω) is 18.4 Å. The polaron is bound by 4.5 meV, and its mass is 0.25. With the band's anisotropy, the coupling adds to the polaron's mass, to first order, as α = 0.12 would in a round band. By direction and band, the masses run from about 0.17 to 1.2 or more, so one mass stands for them only roughly. None of these numbers for the electrons counts as a value, since in r²SCAN another valley at a point near k = (1, 0.11, 0), or a flat stretch of the band, lies within 0.05 eV of their edge, and the model leaves that out.", "Holes, at Γ: the conductivity mass is 0.35, and α uses ⟨√m⟩² = 0.34. Summed over the polar modes, α is 0.12, and with a mean phonon of 42 meV the length √(ħ/2mω) is 16.2 Å. The polaron is bound by 5.1 meV, and its mass is 0.36. By direction and band, the masses run from about 0.10 to 0.73 or more, so one mass stands for them only roughly.", "Each band within 0.12 eV of an edge is calculated out to 0.4 Å⁻¹ from it, and interpolated smoothly between the calculated directions. The conductivity mass is from the carriers' mean squared speed in those bands, by Boltzmann's weights. Their kT is set to two fifths of the phonons' energy, so that a parabolic band's current would be carried at that energy.", "For the coupling and the range of masses, a band is taken as a parabola in each direction, which understates α and the polaron's mass where it flattens further out. Where it doesn't reach the phonons' energy, the parabola is fitted where it comes nearest to that, and is rough. In the coupling, a split-off band counts by its Boltzmann factor at 300 K, or is left out if it's over 0.04 eV away and flat in some direction. A polaron's mass is the conductivity mass times the factor that Feynman's whole solution gives for the ellipsoid that best fits its band.", "With so narrow a calculated gap, ε∞ and a light band's mass can be far off, and the polarons' values with them."]}, "run_times": {"this_property": ["r²SCAN DFPT Γ-point phonons, permittivity and Born charges with their ground state (8 atoms, 96 k-points, 1,728-point k-mesh for the field's response in a reduced basis): 9.8 min on 16 vCPUs (AMD EPYC).", "r²SCAN single point with band energies (8 atoms, 60 k-points, bands at 189 k-points): 8 s on 16 vCPUs (AMD EPYC).", "r²SCAN single point with band energies, 4 runs (8 atoms, 60 k-points): from 7 s (bands at 10 k-points) to 19 s (bands at 105 k-points) on 4 vCPUs, summing to 44 s.", "Together these used 2.7 vCPU-hours."]}}